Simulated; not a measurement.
{"material": "amorphous SiO₂/largely crystalline HfO₂ with an oxide layer of 75% Pb and 25% Sr", "family": "dipole layers between amorphous silica and largely crystalline hafnia", "design": {"dopant": "Pb", "codopant": "Sr", "share": 25}, "added_cations_1e14_per_cm2": {"Pb": 5.44, "Sr": 1.81}, "method": "Learned potentials made this structure. NEP89 quenched the two films, and PET-MAD relaxed them, and then, with every mass set to 25 u, melted the middle of the stack at 5000 K, held it at 3200 K for 4.5 ps, cooled it to 1400 K in 9 ps and then to 100 K, and relaxed it. r²SCAN at 500 eV (PAW, Γ point, dipole correction) then relaxed it for up to 12 steps, towards 0.12 eV/Å. Atoms tagged 0 stayed where the potentials put them, and those tagged 2 moved as one body. The undoped stacks' and crystalline oxides' values were calculated beforehand in the DFT code, with the same PAW files. A threshold shift is the vacuum step of a blank, which is the same stack with a layer of HfO₂, less this stack's.", "check_against_measurements": "This method missed its check: for six elements, differences between mean shifts were 0.32 V off, where 0.25 was allowed and predicting no change gives 0.44. That supports a large change's direction, and not its size. The other quantities are unchecked. No measured shift was compared for Pb. Measured with Sr alone, in other stacks: the most negative of five caps of unknown dose (Kirsch et al., Applied Physics Letters, 2008), whose shifts were 0.25 to 0.6 V in size (Sivasubramani et al., VLSI Symposium 2007).", "limits": "There is no silicon channel, gate metal or fixed charge, and the layer was put at the interface by hand. The potentials have no explicit long-range electrostatics. PET-MAD's energies favour large dipoles more than r²SCAN's do, so it probably exaggerates differences between layers. The slab's free faces can set its gap. The melt's height is fixed by an assumed volume for each oxide, which the added thickness mostly repeats.", "note": "This is one small glass. Its step scatters from glass to glass by 0.6 to 1.2 V, depending on the layer, so only the mean of many is a prediction. A state's shares are as the DFT code divides it among the atoms, and another division would give other shares.", "zero_of_the_shifts": "The blank only adds HfO₂ to HfO₂, which should shift nothing, yet its vacuum step lies 0.26 ± 0.05 V from that of the stack with no layer, for an unknown cause. So the zero of these shifts is unsure by about that much, and those from the blank were mostly more negative than the measured ones.", "threshold_shift_of_all_cells_V": {"mean": -1.01, "standard_error": 0.082, "cells": 128, "mean_from_the_stack_with_no_layer": -0.745}, "r2SCAN": {"vacuum_step_hafnia_less_silica_eV": -0.403, "slab_gap_eV": 2.897, "highest_filled_state_shares": {"O": 0.95, "Si": 0.0, "Hf": 0.04, "Pb": 0.0, "Sr": 0.0}, "lowest_empty_state_shares": {"O": 0.39, "Si": 0.01, "Hf": 0.03, "Pb": 0.53, "Sr": 0.04}, "threshold_shift_V": -1.492, "largest_force_left_eV_per_angstrom": 0.757, "dopants": {"Pb": {"effective_coordination_number": 3.62, "oxygen_bond_angstrom": 2.376, "share_of_its_oxygens_on_Si": 0.35, "share_of_its_oxygens_on_Hf": 0.65}, "Sr": {"effective_coordination_number": 5.32, "oxygen_bond_angstrom": 2.534, "share_of_its_oxygens_on_Si": 0.55, "share_of_its_oxygens_on_Hf": 0.45}}, "Si_O_Si_bridges": 45, "oxygens_on_one_Si": 6, "O_O_bonds": 0}, "structure_from_the_learned_potentials": {"cell_angstrom": [10.5, 10.5, 30.0], "elements": "O O O O Si Si O Si Si Si Si O O Si O O O O Si O O O Si O O O Si Si O Si Si Si Si O O O O Si O O O Si O Si O O O O Si O O O O O O Si Si O Si O O O O O Si O O O O Si O O Hf O O O O O O O O O O O O O O Hf O Hf O Hf O O Hf O O O O O Hf Hf O Hf O O O O O Hf O Hf Hf Hf O Hf O Hf O Hf O O O O O O Hf Hf Hf O Hf O O O Hf Hf Hf O O O O Hf Hf O O O Pb O O Sr Pb Pb Pb Sr O O O O Pb Pb", "tags": "1110011010111111010010010010010001010111011110111000001101001110101001011121111211222112221122121211212122222221122212121212111222121121211211121111111111111111", "positions_angstrom": [[0.662, 0.882, 12.875], [7.486, 4.163, 12.754], [1.782, 4.542, 11.323], [1.158, 9.436, 7.518], [10.282, 9.322, 8.324], [6.062, 7.294, 12.824], [2.712, 2.422, 12.578], [3.871, 9.848, 6.832], [1.821, 3.834, 12.755], [7.702, 5.45, 6.783], [3.668, 0.27, 9.722], [4.415, 9.788, 10.79], [0.706, 6.743, 10.292], [7.693, 5.209, 13.966], [9.859, 8.096, 12.149], [8.83, 1.883, 12.148], [6.388, 6.367, 6.584], [3.177, 10.264, 12.926], [8.786, 3.986, 9.176], [4.925, 8.612, 6.662], [10.245, 4.417, 9.664], [4.45, 1.598, 9.153], [5.206, 7.167, 7.345], [1.516, 9.352, 16.954], [5.641, 7.363, 8.91], [8.546, 9.056, 5.744], [0.514, 8.168, 11.03], [4.771, 2.083, 7.64], [7.656, 3.997, 6.049], [1.103, 5.213, 10.031], [1.164, 9.407, 5.906], [3.706, 4.853, 8.24], [9.131, 0.048, 6.147], [4.687, 5.047, 9.591], [3.899, 6.18, 7.304], [7.824, 3.47, 10.347], [9.299, 10.493, 7.776], [7.557, 2.824, 11.786], [5.88, 7.178, 18.561], [3.728, 7.316, 10.769], [9.624, 7.906, 7.863], [8.949, 7.916, 13.483], [7.898, 4.356, 15.304], [10.017, 2.015, 13.236], [1.91, 8.604, 11.741], [0.422, 7.996, 5.498], [2.346, 0.762, 10.593], [6.027, 6.413, 11.433], [5.005, 6.572, 10.15], [3.931, 3.467, 7.408], [6.352, 2.299, 7.508], [4.395, 0.877, 6.597], [0.125, 0.099, 5.44], [2.744, 9.601, 5.647], [8.566, 4.276, 18.991], [2.201, 0.884, 12.236], [9.46, 7.758, 6.228], [8.866, 6.271, 13.744], [7.792, 2.586, 6.854], [8.871, 6.288, 6.008], [6.136, 2.115, 11.957], [9.416, 8.689, 14.767], [6.227, 6.068, 13.96], [8.246, 1.367, 5.865], [3.57, 8.717, 11.748], [8.867, 2.793, 8.065], [0.304, 3.442, 13.169], [2.251, 5.004, 8.939], [7.91, 5.144, 8.389], [7.922, 2.689, 15.506], [3.472, 9.816, 8.42], [0.056, 9.272, 9.917], [1.993, 9.383, 19.229], [3.379, 4.151, 18.914], [1.584, 9.432, 24.557], [8.59, 9.379, 20.934], [0.732, 0.66, 18.954], [6.582, 2.107, 14.853], [3.313, 0.65, 18.845], [6.826, 5.934, 24.56], [3.321, 9.468, 20.86], [5.837, 5.93, 20.777], [1.898, 7.682, 22.74], [9.642, 9.437, 24.507], [9.638, 5.941, 24.514], [5.682, 1.406, 18.285], [0.529, 5.934, 20.652], [5.679, 0.684, 24.128], [4.429, 4.191, 22.547], [8.271, 5.938, 23.038], [5.762, 9.489, 20.065], [4.715, 7.684, 20.335], [4.428, 0.684, 22.542], [7.154, 4.186, 22.744], [9.836, 7.716, 20.446], [7.153, 0.686, 22.744], [3.304, 5.921, 20.837], [4.384, 5.944, 24.505], [8.536, 5.979, 20.96], [2.05, 2.064, 17.175], [5.683, 4.186, 24.132], [4.725, 0.718, 20.344], [7.153, 7.686, 22.746], [4.739, 4.161, 20.437], [1.902, 0.684, 22.74], [9.681, 0.686, 22.554], [9.64, 2.436, 24.509], [6.827, 9.436, 24.56], [1.899, 4.188, 22.734], [3.016, 9.434, 23.024], [4.386, 9.437, 24.497], [9.76, 0.606, 20.472], [4.127, 1.69, 17.011], [0.436, 0.684, 24.135], [9.68, 4.188, 22.555], [5.678, 7.685, 24.132], [7.354, 8.249, 13.0], [0.437, 4.185, 24.135], [4.264, 0.243, 15.676], [0.434, 7.683, 24.138], [0.515, 2.408, 20.722], [1.583, 5.931, 24.558], [0.764, 7.661, 18.872], [1.583, 2.438, 24.551], [8.443, 0.706, 18.958], [3.301, 2.414, 20.856], [7.374, 2.507, 19.011], [3.019, 5.936, 23.027], [8.269, 9.436, 23.036], [4.386, 2.436, 24.496], [9.943, 4.17, 20.46], [6.827, 2.435, 24.556], [8.597, 7.468, 18.785], [4.071, 3.428, 16.079], [8.271, 2.435, 23.034], [2.002, 5.908, 19.217], [3.018, 2.437, 23.022], [5.867, 2.42, 20.582], [8.514, 2.451, 20.853], [9.681, 7.683, 22.554], [0.848, 4.146, 18.878], [1.932, 2.444, 19.299], [7.3, 5.903, 19.351], [4.428, 7.684, 22.544], [6.07, 4.298, 18.751], [2.197, 5.992, 17.074], [3.028, 8.995, 15.355], [9.274, 2.057, 14.682], [2.7, 4.713, 13.736], [4.818, 4.069, 12.626], [1.776, 4.079, 15.962], [0.095, 0.724, 16.822], [0.085, 7.378, 16.725], [4.681, 5.5, 17.087], [3.273, 7.71, 18.937], [4.673, 8.146, 12.945], [8.127, 2.418, 17.039], [0.586, 9.392, 20.666], [5.87, 0.426, 13.653], [7.127, 9.323, 18.246]]}, "structure_after_r2SCAN": {"cell_angstrom": [10.5, 10.5, 30.0], "elements": "O O O O Si Si O Si Si Si Si O O Si O O O O Si O O O Si O O O Si Si O Si Si Si Si O O O O Si O O O Si O Si O O O O Si O O O O O O Si Si O Si O O O O O Si O O O O Si O O Hf O O O O O O O O O O O O O O Hf O Hf O Hf O O Hf O O O O O Hf Hf O Hf O O O O O Hf O Hf Hf Hf O Hf O Hf O Hf O O O O O O Hf Hf Hf O Hf O O O Hf Hf Hf O O O O Hf Hf O O O Pb O O Sr Pb Pb Pb Sr O O O O Pb Pb", "tags": "1110011010111111010010010010010001010111011110111000001101001110101001011121111211222112221122121211212122222221122212121212111222121121211211121111111111111111", "positions_angstrom": [[0.936, 0.928, 13.001], [7.935, 4.31, 12.781], [1.764, 4.476, 11.361], [1.158, 9.436, 7.518], [10.282, 9.322, 8.324], [6.146, 7.197, 12.723], [3.033, 2.414, 12.62], [3.871, 9.848, 6.832], [2.208, 3.867, 12.772], [7.702, 5.45, 6.783], [3.725, 0.249, 9.734], [4.498, 9.732, 10.748], [0.702, 6.701, 10.394], [7.952, 5.362, 13.989], [9.981, 8.257, 12.197], [9.424, 2.234, 12.003], [6.388, 6.367, 6.584], [3.357, 10.219, 13.003], [8.786, 3.986, 9.176], [4.925, 8.612, 6.662], [10.266, 4.391, 9.648], [4.45, 1.598, 9.153], [5.206, 7.167, 7.345], [2.176, 9.603, 16.924], [5.641, 7.363, 8.91], [8.546, 9.056, 5.744], [0.606, 8.188, 11.034], [4.771, 2.083, 7.64], [7.656, 3.997, 6.049], [1.121, 5.181, 10.069], [1.164, 9.407, 5.906], [3.706, 4.853, 8.24], [9.131, 0.048, 6.147], [4.746, 5.003, 9.5], [3.899, 6.18, 7.304], [7.845, 3.462, 10.361], [9.299, 10.493, 7.776], [7.952, 2.923, 11.876], [6.732, 7.386, 18.551], [3.78, 7.228, 10.745], [9.624, 7.906, 7.863], [8.937, 8.124, 13.403], [8.092, 4.458, 15.312], [10.39, 2.149, 13.286], [2.034, 8.611, 11.696], [0.422, 7.996, 5.498], [2.471, 0.752, 10.683], [6.137, 6.334, 11.355], [5.06, 6.474, 10.132], [3.931, 3.467, 7.408], [6.352, 2.299, 7.508], [4.395, 0.877, 6.597], [0.125, 0.099, 5.44], [2.744, 9.601, 5.647], [9.438, 4.486, 19.012], [2.448, 0.889, 12.327], [9.46, 7.758, 6.228], [9.03, 6.53, 13.877], [7.792, 2.586, 6.854], [8.871, 6.288, 6.008], [6.772, 1.993, 12.389], [9.052, 9.162, 14.566], [6.424, 6.096, 13.952], [8.246, 1.367, 5.865], [3.695, 8.628, 11.688], [8.867, 2.793, 8.065], [0.788, 3.482, 13.522], [2.251, 5.004, 8.939], [7.91, 5.144, 8.389], [8.353, 2.846, 15.639], [3.472, 9.816, 8.42], [0.13, 9.257, 9.898], [2.861, 9.613, 19.204], [4.241, 4.411, 18.91], [2.469, 9.636, 24.552], [9.464, 9.588, 20.905], [1.611, 0.891, 18.936], [6.977, 2.058, 15.347], [4.19, 0.809, 18.817], [7.712, 6.138, 24.555], [4.196, 9.671, 20.846], [6.714, 6.146, 20.778], [2.784, 7.886, 22.735], [10.527, 9.641, 24.502], [10.523, 6.145, 24.51], [6.533, 1.606, 18.321], [1.404, 6.148, 20.667], [6.564, 0.888, 24.124], [5.314, 4.395, 22.542], [9.156, 6.142, 23.033], [6.635, 9.685, 20.065], [5.566, 7.9, 20.347], [5.314, 0.888, 22.537], [8.04, 4.39, 22.739], [10.688, 7.933, 20.448], [8.039, 0.89, 22.739], [4.185, 6.146, 20.835], [5.27, 6.148, 24.5], [9.408, 6.199, 20.945], [2.974, 2.314, 17.19], [6.568, 4.39, 24.127], [5.595, 0.919, 20.336], [8.038, 7.89, 22.742], [5.614, 4.374, 20.436], [2.787, 0.888, 22.735], [10.566, 0.89, 22.549], [10.526, 2.64, 24.504], [7.713, 9.64, 24.555], [2.784, 4.392, 22.73], [3.902, 9.638, 23.019], [5.271, 9.641, 24.492], [10.647, 0.821, 20.463], [5.047, 1.88, 16.966], [1.321, 0.888, 24.13], [10.565, 4.392, 22.55], [6.564, 7.889, 24.128], [7.405, 8.209, 12.767], [1.322, 4.389, 24.131], [5.008, 0.446, 15.619], [1.319, 7.887, 24.133], [1.404, 2.62, 20.716], [2.468, 6.135, 24.553], [1.606, 7.864, 18.863], [2.469, 2.642, 24.546], [9.383, 0.941, 18.904], [4.19, 2.618, 20.823], [8.242, 2.722, 19.045], [3.904, 6.14, 23.022], [9.154, 9.64, 23.031], [5.271, 2.64, 24.491], [10.819, 4.374, 20.465], [7.713, 2.639, 24.551], [9.46, 7.679, 18.76], [4.839, 3.687, 16.031], [9.156, 2.639, 23.03], [2.863, 6.119, 19.241], [3.903, 2.641, 23.017], [6.746, 2.633, 20.601], [9.398, 2.642, 20.853], [10.566, 7.887, 22.549], [1.708, 4.357, 18.872], [2.821, 2.662, 19.287], [8.158, 6.108, 19.342], [5.313, 7.888, 22.539], [6.932, 4.509, 18.739], [2.962, 6.246, 17.078], [3.773, 9.219, 15.258], [9.414, 2.099, 14.586], [3.156, 4.759, 13.675], [5.24, 3.451, 13.708], [2.423, 4.308, 16.039], [0.868, 1.037, 16.862], [0.959, 7.598, 16.785], [5.466, 5.761, 17.095], [4.126, 7.925, 18.925], [4.775, 8.063, 12.88], [8.953, 2.697, 17.078], [1.467, 9.603, 20.64], [7.012, 0.191, 13.924], [7.968, 9.498, 18.232]]}, "run_times": ["melt and quench of 2 cells with the learned potential PET-MAD, 64 runs (160 atoms): 2,044 to 4,398 s each on 4 vCPUs (AMD EPYC, Intel Xeon).", "r²SCAN relaxation, 128 runs (160 atoms): 132 to 1,260 s each on 16 vCPUs (AMD EPYC, Intel Xeon).", "HSE06 single point, 4 runs (160 atoms): 402 to 963 s each on 16 vCPUs (AMD EPYC, Intel Xeon)."]}